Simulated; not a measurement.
{"formula": "Ca2FeNbO6", "space_group": "P2_1/c", "property": "altermagnetism and spin splitting", "method": {"name": "r²SCAN+U (U = 2.5 eV on Fe)", "program": "dft", "known_error": "Its classing of a given order agreed with a second analysis for all 137 antiferromagnets in our tests, so it is as sure as the calculated order and structure."}, "notes": ["These values belong to the calculated collinear order, which may well not be the real one, and another order would have others.", "The remaining notes are on the crystal's structure and ground state.", "In our tests on oxides, the gap in r²SCAN with a U missed measured ones by 0.5 eV on average, and was about as often too wide as too narrow.", "r²SCAN+U can choose the wrong magnetic order, or give one to a crystal that really has none."], "values": {"is_altermagnet": false, "largest_spin_moment_within_a_sphere_μB": 4.01, "best_other_order_less_best_altermagnet_meV_per_magnetic_atom": -13}, "structure": {"cell": {"a": 5.425, "b": 5.569, "c": 9.439, "beta": 124.91}, "sites": [["Ca", "4e", 0.237, 0.0495, 0.7486], ["Fe", "2a", 0, 0, 0], ["Nb", "2d", 0.5, 0, 0.5], ["O", "4e", 0.1605, 0.2025, 0.4544], ["O", "4e", 0.251, 0.7084, 0.4518], ["O", "4e", 0.3416, 0.0272, 0.2521]], "relaxed_in": "r²SCAN+U (U = 2.5 eV on Fe)", "starting_structure": "a calculated one from the Alexandria database"}, "ground_state": {"method": "r²SCAN+U", "program": "dft", "energy_above_hull_meV_per_atom": 0, "magnetic_order": "antiferromagnetic"}, "notes_on_the_results": {"notes": ["In the calculated order, spins are opposed in all of the Fe–Fe pairs at 5.43 Å and in half at 5.49 Å. The real crystal's pattern can be another.", "It isn't an altermagnet, since a translation takes one spin's atoms to the other's, which makes the two spins' bands the same at every k-point. Of the orders that were searched, the best altermagnet lies 13 meV per Fe higher. That compares the best order of each sort on the structure and k-points of the search's rougher runs, and so leaves out what each gains by relaxing."]}}